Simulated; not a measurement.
{"material": "amorphous SiO₂/largely crystalline HfO₂ with an oxide layer of 75% Y and 25% Tl", "family": "dipole layers between amorphous silica and largely crystalline hafnia", "design": {"dopant": "Tl", "codopant": "Y", "share": 75}, "added_cations_1e14_per_cm2": {"Tl": 1.81, "Y": 5.44}, "method": "Learned potentials made this structure. NEP89 quenched the two films, and PET-MAD relaxed them, and then, with every mass set to 25 u, melted the middle of the stack at 5000 K, held it at 3200 K for 4.5 ps, cooled it to 1400 K in 9 ps and then to 100 K, and relaxed it. r²SCAN at 500 eV (PAW, Γ point, dipole correction) then relaxed it for up to 12 steps, towards 0.12 eV/Å. Atoms tagged 0 stayed where the potentials put them, and those tagged 2 moved as one body. The undoped stacks' and crystalline oxides' values were calculated beforehand in the DFT code, with the same PAW files. A threshold shift is the vacuum step of a blank, which is the same stack with a layer of HfO₂, less this stack's.", "check_against_measurements": "This method missed its check: for six elements, differences between mean shifts were 0.32 V off, where 0.25 was allowed and predicting no change gives 0.44. That supports a large change's direction, and not its size. The other quantities are unchecked. No measured shift was compared for Tl. Measured with Y alone, in other stacks: −0.14 V for 0.1 nm of its oxide, and −0.22 V for 0.7 nm (Zheng et al., IEEE Transactions on Electron Devices, 2022).", "limits": "There is no silicon channel, gate metal or fixed charge, and the layer was put at the interface by hand. The potentials have no explicit long-range electrostatics. PET-MAD's energies favour large dipoles more than r²SCAN's do, so it probably exaggerates differences between layers. The slab's free faces can set its gap. The melt's height is fixed by an assumed volume for each oxide, which the added thickness mostly repeats.", "note": "This is one small glass. Its step scatters from glass to glass by 0.6 to 1.2 V, depending on the layer, so only the mean of many is a prediction. A state's shares are as the DFT code divides it among the atoms, and another division would give other shares.", "zero_of_the_shifts": "The blank only adds HfO₂ to HfO₂, which should shift nothing, yet its vacuum step lies 0.26 ± 0.05 V from that of the stack with no layer, for an unknown cause. So the zero of these shifts is unsure by about that much, and those from the blank were mostly more negative than the measured ones.", "threshold_shift_of_all_cells_V": {"mean": -0.614, "standard_error": 0.071, "cells": 126, "mean_from_the_stack_with_no_layer": -0.345}, "r2SCAN": {"vacuum_step_hafnia_less_silica_eV": -1.196, "slab_gap_eV": 3.838, "highest_filled_state_shares": {"O": 0.65, "Si": 0.01, "Hf": 0.01, "Tl": 0.3, "Y": 0.03}, "lowest_empty_state_shares": {"O": 0.41, "Si": 0.01, "Hf": 0.16, "Tl": 0.35, "Y": 0.07}, "threshold_shift_V": -0.363, "largest_force_left_eV_per_angstrom": 0.768, "dopants": {"Tl": {"effective_coordination_number": 4.04, "oxygen_bond_angstrom": 2.712, "share_of_its_oxygens_on_Si": 0.45, "share_of_its_oxygens_on_Hf": 0.55}, "Y": {"effective_coordination_number": 5.43, "oxygen_bond_angstrom": 2.256, "share_of_its_oxygens_on_Si": 0.48, "share_of_its_oxygens_on_Hf": 0.56}}, "Si_O_Si_bridges": 43, "oxygens_on_one_Si": 10, "O_O_bonds": 0}, "structure_from_the_learned_potentials": {"cell_angstrom": [10.5, 10.5, 29.0], "elements": "O O Si O O O O Si Si O O Si O O O Si O O Si Si Si O O Si O O O Si O O Si Si O O O O O Si Si O O O Si Si O O Si O O Si O O O O O O O O O Si O Si Si O O O O Si Si O O Si O Hf O Hf O Hf Hf O O Hf Hf O O O O Hf O O O O O O O Hf O Hf O Hf O Hf O O Hf O O Hf O O O Hf O Hf O O O O O Hf O O O Hf O O O O Hf Hf O Hf Hf Hf O O O Hf O O O O O Hf O O O O O Tl O Y Y O Y Y Y O O Tl O Y", "tags": "011101000101001110010010000011001100010010101110111010100001101011110111112211121121222211222112111112122111222222221111121112121221121222211222111111111111111111", "positions_angstrom": [[2.293, 9.936, 7.169], [7.65, 0.758, 10.222], [5.325, 7.92, 11.968], [2.673, 5.475, 10.809], [10.026, 10.475, 7.374], [9.323, 5.314, 12.724], [7.614, 9.796, 6.066], [3.198, 8.731, 6.575], [0.568, 2.601, 8.642], [6.971, 0.319, 13.497], [9.346, 1.275, 5.278], [5.392, 0.165, 13.353], [1.461, 1.271, 8.65], [9.196, 4.045, 5.409], [3.935, 3.153, 10.579], [7.033, 6.78, 9.544], [6.518, 7.549, 13.048], [6.15, 9.936, 8.221], [1.002, 10.329, 8.069], [7.961, 4.734, 11.878], [3.392, 6.002, 7.451], [3.493, 7.612, 7.728], [6.996, 6.31, 15.286], [0.441, 7.893, 5.775], [5.853, 1.203, 6.26], [0.282, 7.858, 7.416], [1.754, 5.787, 7.518], [6.083, 5.442, 6.717], [8.285, 7.858, 9.275], [4.944, 0.604, 10.416], [0.398, 6.431, 8.227], [9.341, 2.633, 6.198], [7.671, 5.624, 10.507], [2.507, 1.162, 11.463], [2.081, 8.043, 5.503], [0.166, 2.857, 7.1], [4.703, 9.292, 6.093], [3.019, 4.248, 9.782], [6.062, 10.117, 6.605], [10.09, 9.16, 5.193], [4.687, 1.579, 12.804], [6.029, 2.026, 8.72], [2.454, 6.784, 11.755], [9.2, 10.286, 5.969], [0.405, 9.44, 9.38], [1.548, 3.71, 9.309], [10.226, 6.386, 13.605], [9.614, 5.577, 7.631], [9.739, 1.02, 11.778], [3.991, 1.654, 11.255], [9.728, 2.38, 9.503], [6.267, 6.156, 8.16], [2.364, 8.198, 11.086], [4.55, 5.86, 6.25], [0.743, 10.074, 13.593], [10.116, 6.56, 5.263], [7.469, 5.895, 5.943], [5.995, 3.833, 6.721], [8.076, 2.392, 7.178], [6.228, 0.606, 9.423], [4.925, 0.048, 14.934], [9.087, 5.544, 6.054], [8.825, 1.838, 10.738], [3.85, 4.76, 8.421], [9.06, 7.64, 13.81], [1.19, 6.575, 12.836], [5.881, 7.588, 10.477], [9.768, 8.247, 9.943], [6.465, 2.39, 7.203], [8.246, 3.192, 11.433], [0.156, 6.838, 9.755], [7.518, 7.518, 14.38], [6.476, 4.283, 20.118], [8.19, 10.344, 19.506], [4.704, 0.306, 21.797], [8.196, 1.568, 23.376], [2.508, 1.007, 15.749], [1.249, 5.044, 19.627], [7.156, 0.296, 15.888], [6.442, 2.719, 23.805], [4.203, 7.085, 15.801], [6.346, 3.022, 18.432], [9.943, 4.154, 22.274], [5.033, 1.749, 19.12], [4.704, 5.556, 21.792], [9.95, 0.278, 23.75], [1.193, 0.312, 21.793], [4.698, 6.816, 23.373], [7.26, 8.805, 15.299], [4.936, 9.482, 17.662], [9.952, 7.969, 23.803], [8.2, 8.284, 21.99], [4.701, 8.283, 21.985], [6.4, 9.684, 20.117], [6.282, 2.098, 16.504], [4.697, 1.568, 23.376], [10.439, 2.762, 16.822], [4.942, 5.701, 19.711], [4.012, 4.42, 15.059], [3.561, 5.426, 16.893], [10.34, 6.514, 19.224], [1.194, 1.569, 23.375], [9.826, 9.298, 20.117], [1.193, 3.036, 21.983], [1.196, 6.819, 23.37], [2.92, 9.367, 20.192], [8.858, 0.782, 15.239], [9.682, 2.78, 18.658], [6.453, 0.278, 23.748], [4.696, 3.03, 21.981], [2.946, 5.526, 23.735], [9.949, 9.406, 22.277], [8.192, 5.562, 21.793], [2.945, 4.149, 22.271], [8.194, 3.035, 21.985], [1.188, 5.559, 21.79], [0.022, 0.842, 18.688], [5.246, 4.675, 17.854], [4.014, 6.814, 18.397], [0.04, 6.916, 17.175], [3.134, 4.7, 20.137], [2.947, 7.966, 23.801], [1.195, 3.146, 19.055], [4.562, 10.394, 19.455], [9.802, 4.256, 20.154], [6.447, 5.526, 23.749], [1.099, 8.612, 17.534], [6.447, 7.968, 23.807], [1.131, 9.749, 19.255], [6.452, 9.402, 22.279], [8.204, 0.311, 21.794], [1.729, 1.972, 17.406], [8.363, 5.764, 19.391], [6.445, 4.153, 22.276], [2.651, 0.317, 18.238], [9.944, 2.72, 23.803], [2.947, 0.277, 23.743], [8.198, 6.816, 23.377], [2.946, 2.718, 23.801], [1.608, 5.632, 17.611], [7.944, 1.791, 19.138], [1.199, 8.286, 21.979], [9.943, 5.528, 23.745], [2.95, 9.402, 22.276], [9.668, 8.734, 11.445], [4.891, 9.411, 12.419], [8.568, 6.921, 17.576], [6.64, 6.846, 19.378], [7.665, 9.871, 17.654], [1.008, 1.965, 13.827], [3.131, 3.28, 17.093], [5.232, 5.74, 14.054], [9.132, 10.053, 13.344], [0.038, 6.182, 15.196], [1.236, 9.971, 11.519], [3.244, 9.445, 16.365], [6.372, 7.711, 17.3], [8.216, 4.188, 18.091], [4.073, 6.892, 12.432], [8.686, 3.546, 15.198], [6.687, 4.742, 12.832], [4.264, 2.318, 15.449]]}, "structure_after_r2SCAN": {"cell_angstrom": [10.5, 10.5, 29.0], "elements": "O O Si O O O O Si Si O O Si O O O Si O O Si Si Si O O Si O O O Si O O Si Si O O O O O Si Si O O O Si Si O O Si O O Si O O O O O O O O O Si O Si Si O O O O Si Si O O Si O Hf O Hf O Hf Hf O O Hf Hf O O O O Hf O O O O O O O Hf O Hf O Hf O Hf O O Hf O O Hf O O O Hf O Hf O O O O O Hf O O O Hf O O O O Hf Hf O Hf Hf Hf O O O Hf O O O O O Hf O O O O O Tl O Y Y O Y Y Y O O Tl O Y", "tags": "011101000101001110010010000011001100010010101110111010100001101011110111112211121121222211222112111112122111222222221111121112121221121222211222111111111111111111", "positions_angstrom": [[2.293, 9.936, 7.169], [7.813, 0.649, 9.943], [5.296, 7.726, 11.844], [2.669, 5.376, 10.752], [10.026, 10.475, 7.374], [9.553, 4.821, 12.465], [7.614, 9.796, 6.066], [3.198, 8.731, 6.575], [0.568, 2.601, 8.642], [7.151, -0.011, 12.372], [9.346, 1.275, 5.278], [5.683, -0.07, 12.893], [1.461, 1.271, 8.65], [9.196, 4.045, 5.409], [3.957, 3.074, 10.532], [7.089, 6.684, 9.522], [6.471, 7.33, 12.912], [6.15, 9.936, 8.221], [1.002, 10.329, 8.069], [8.046, 4.519, 11.754], [3.392, 6.002, 7.451], [3.493, 7.612, 7.728], [6.887, 6.273, 15.223], [0.441, 7.893, 5.775], [5.853, 1.203, 6.26], [0.282, 7.858, 7.416], [1.754, 5.787, 7.518], [6.083, 5.442, 6.717], [8.307, 7.798, 9.276], [4.996, 0.527, 10.337], [0.398, 6.431, 8.227], [9.341, 2.633, 6.198], [7.729, 5.496, 10.444], [2.566, 1.068, 11.44], [2.081, 8.043, 5.503], [0.166, 2.857, 7.1], [4.703, 9.292, 6.093], [3.041, 4.177, 9.742], [6.062, 10.117, 6.605], [10.09, 9.16, 5.193], [4.847, 1.398, 12.657], [6.029, 2.026, 8.72], [2.449, 6.657, 11.708], [9.2, 10.286, 5.969], [0.422, 9.417, 9.368], [1.575, 3.686, 9.266], [10.292, 5.912, 13.462], [9.614, 5.577, 7.631], [9.814, 0.975, 11.729], [4.04, 1.559, 11.171], [9.755, 2.415, 9.514], [6.267, 6.156, 8.16], [2.345, 8.078, 11.073], [4.55, 5.86, 6.25], [0.699, 10.031, 13.564], [10.116, 6.56, 5.263], [7.469, 5.895, 5.943], [5.995, 3.833, 6.721], [8.076, 2.392, 7.178], [6.302, 0.588, 9.378], [5.469, -0.254, 14.509], [9.087, 5.544, 6.054], [8.851, 1.704, 10.669], [3.85, 4.76, 8.421], [9.095, 7.057, 13.57], [1.255, 6.323, 12.796], [5.872, 7.421, 10.377], [9.785, 8.216, 9.932], [6.465, 2.39, 7.203], [8.044, 2.963, 11.3], [0.175, 6.808, 9.753], [7.578, 7.24, 14.14], [6.648, 3.407, 19.905], [8.486, 9.457, 19.274], [4.899, -0.752, 21.51], [8.391, 0.51, 23.089], [2.875, 0.171, 15.498], [1.411, 4.085, 19.34], [7.075, -0.341, 16.022], [6.637, 1.661, 23.518], [3.853, 6.499, 15.531], [6.408, 2.173, 18.281], [10.137, 3.095, 21.987], [5.099, 0.931, 19.072], [4.898, 4.498, 21.505], [10.144, -0.781, 23.464], [1.388, -0.747, 21.506], [4.893, 5.757, 23.086], [7.658, 8.696, 14.765], [5.225, 8.948, 17.276], [10.147, 6.91, 23.516], [8.394, 7.226, 21.703], [4.896, 7.224, 21.698], [6.587, 8.731, 19.785], [6.152, 1.446, 16.439], [4.892, 0.51, 23.089], [10.609, 1.737, 16.5], [5.133, 4.862, 19.478], [4.539, 3.902, 14.962], [3.72, 4.769, 16.663], [10.492, 5.546, 19.061], [1.389, 0.51, 23.088], [10.031, 8.251, 19.874], [1.388, 1.977, 21.697], [1.39, 5.761, 23.083], [3.151, 8.428, 19.902], [8.465, 0.587, 15.113], [9.797, 1.841, 18.296], [6.648, -0.781, 23.461], [4.891, 1.972, 21.694], [3.141, 4.468, 23.449], [10.144, 8.347, 21.99], [8.387, 4.503, 21.506], [3.14, 3.091, 21.984], [8.389, 1.976, 21.699], [1.383, 4.501, 21.503], [-0.082, -0.069, 18.72], [5.285, 3.814, 17.734], [4.467, 6.144, 18.079], [0.184, 6.151, 17.047], [3.303, 3.854, 19.809], [3.141, 6.908, 23.515], [1.346, 2.206, 18.71], [4.771, 9.55, 19.248], [9.964, 3.229, 19.874], [6.642, 4.468, 23.462], [1.219, 7.847, 17.415], [6.641, 6.909, 23.52], [1.31, 8.975, 19.147], [6.647, 8.343, 21.992], [8.399, -0.748, 21.508], [1.964, 1.204, 17.021], [8.55, 4.791, 19.207], [6.64, 3.094, 21.989], [2.718, -0.453, 18.049], [10.139, 1.662, 23.516], [3.141, -0.782, 23.457], [8.393, 5.758, 23.09], [3.14, 1.659, 23.514], [1.788, 4.9, 17.419], [7.984, 0.827, 18.676], [1.394, 7.227, 21.692], [10.138, 4.469, 23.459], [3.144, 8.343, 21.99], [9.712, 8.656, 11.439], [4.812, 9.209, 12.198], [8.716, 6.027, 17.452], [6.874, 5.929, 19.333], [7.964, 8.882, 17.453], [1.055, 1.86, 13.67], [3.116, 2.682, 16.605], [5.222, 5.503, 13.903], [9.049, 9.888, 13.293], [0.089, 5.608, 15.043], [1.257, 9.872, 11.54], [3.282, 8.639, 16.24], [6.659, 7.026, 17.42], [8.327, 3.278, 17.831], [4.059, 6.705, 12.347], [8.424, 3.07, 15.057], [6.909, 4.674, 12.856], [4.443, 1.726, 15.083]]}, "run_times": ["melt and quench of 2 cells with the learned potential PET-MAD, 64 runs (162 atoms): 1,993 to 5,493 s each on 4 vCPUs (AMD EPYC, Intel Xeon).", "r²SCAN relaxation, 126 runs (162 atoms): 98 to 1,571 s each on 16 vCPUs (AMD EPYC, Intel Xeon).", "HSE06 single point, 3 runs (162 atoms): 834 to 1,563 s each on 16 vCPUs (Intel Xeon)."]}